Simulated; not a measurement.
{"formula": "Sr2ZnN2", "space_group": "I4/mmm", "property": "point defect", "of": {"defect": "N on Zn's site"}, "method": {"name": "r²SCAN supercell at one k-point, searched from several starting structures in PBEsol, relaxed in VASP, given its energies by single points in our DFT code, corrected for its size, and set against HSE06's band edges", "program": "VASP 6.6.1 for the supercells' structures, with our DFT code for their energies, our DFT code for the band edges and the permittivity, and pydefect 0.10.1 for the correction", "known_error": "This sort of defect wasn't checked systematically, but donors' levels deeper than 0.1 eV were 0.4 eV from measured ones on average, and anion vacancies' 0.6 eV; formation energies were 0.5 eV off for Schottky and Frenkel pairs, nearly all in halides, and a like calculation of neutral oxygen vacancies was 0.8 eV off. All those tests but the oxygen vacancies' had VASP's energies for the supercells, and not our DFT code's. The cells weren't relaxed again in our DFT code, which would usually change the energies only slightly."}, "notes": ["Charges from +3 to +1 were calculated, in a supercell of 60 atoms whose images lie 10.9 Å apart. There, at one mean-value k-point, away from Γ, VASP relaxed nine defect structures with PBEsol, and then, with r²SCAN, the best at each charge that the defect held. A relaxation stops, often at its first step in the second functional, once it is predicted to gain under 4 meV more in the first or 8 meV in the second, and that gain is counted. One that runs out of steps may have up to 50 meV left. The size correction (after Kumagai and Oba) uses a static permittivity of 15.4.", "Only the nearest neighbours are listed, so longer bonds may be left out.", "The remaining notes are on the crystal's structure and ground state.", "The gap in r²SCAN is typically 20 to 30% too narrow, by our tests."], "caution": "Some of these results are doubtful; see the notes after them.", "values": {"host_band_gap_eV": 1.67, "stable_charges": [3, 1], "further_charges_may_be_stable": true, "transition_levels": [{"charges": "+3/+1", "above_valence_band_eV": 0.54, "below_conduction_band_eV": 1.13}], "formation_energy_with_fermi_level_at_valence_band_top_eV": {"+3": -0.18, "+2": 0.44, "+1": 0.91}, "formation_energy_with_fermi_level_in_mid_gap_eV": 1.74, "growth_for_these_energies": {"favours_the_defect": "most", "chemical_potentials_from_elements_at_0_K_eV": {"N": -1.03, "Zn": -0.54}, "in_equilibrium_with": ["N₂ gas at 1000 K and 1 bar", "solid Sr₂N from the Materials Project"]}, "opposite_growth": {"chemical_potentials_from_elements_at_0_K_eV": {"N": -1.33, "Zn": -0.24}, "in_equilibrium_with": ["solid Sr₂N from the Materials Project", "solid SrZn₅ from the Materials Project"], "adds_to_formation_energy_eV": 0.61}}, "structure": {"cell": {"a": 3.853, "c": 12.773}, "sites": [["Sr", "4e", 0, 0, 0.3415], ["Zn", "2a", 0, 0, 0], ["N", "4e", 0, 0, 0.1425]], "relaxed_in": "r²SCAN", "starting_structure": "a measured one from the Crystallography Open Database"}, "ground_state": {"method": "r²SCAN", "program": "our DFT code", "energy_above_hull_meV_per_atom": 0, "magnetic_order": "none"}, "notes_on_the_results": {"notes": ["Aligned by the mean electrostatic potential, HSE06's valence-band top lies 0.50 eV below r²SCAN's, and its conduction-band bottom 0.04 eV above r²SCAN's, whose gap is 1.13 eV with the supercell's settings. Unless it is said below, a deep level stays put while those edges move, so its depth changes by that edge's shift.", "The formation energies and levels are from single points in our DFT code with r²SCAN, at the same k-point, on the structures that VASP relaxed: the perfect cell's and the defect's at charges of +3, +2 and +1. The elements' energies are our DFT code's too, as the chemical potentials are. The structures, the spins, the orbitals that decide which states count, the band masses and the relaxation that follows a capture are VASP's. So are r²SCAN's own gap and band edges above.", "The level (+3/+1) takes more than one electron at once, but there the charge +2 lies 0.07 eV higher, so near that a negative U isn't shown.", "At a charge of +3, it has 2 N at 1.19 Å, where Zn had 2 N at 1.82 Å, and 2 N atoms have moved 0.6 to 0.7 Å towards the defect's site. At a charge of +1, it has 2 N at 1.30 to 1.34 Å, where Zn had 2 N at 1.82 Å, and lies 0.6 Å off the site, and one N atom has moved 1.3 Å towards the defect's site.", "At a charge of +3 the defect can capture an electron from the conduction-band bottom, which frees 1.06 eV. Its luminescence isn't settled, since with the atoms held the charge of +2 didn't stay on the defect, so these numbers are only for information. The atoms then move, by 3.3 amu^½ Å in mass-weighted distance, and give 0.99 eV to phonons, so the emission peaks at 0.07 eV. Of that relaxation, 0.29 eV is the correction for the cell's size, mostly for the ions' polarisation beyond it. The motion and its forces are only those within the cell. By the forces that set off that motion, the phonons' mean energy is 21 meV, and so the Huang–Rhys factor is 48. That makes the band 0.34 eV wide at half its height in the cold, and 0.55 eV at 300 K. The two states' parabolas cross 0.00 eV up, which is the classical barrier to capture without light. Any error in HSE06's gap passes into these energies. This capture is at the level (+3/+2), 0.62 eV above the valence-band top and 1.06 eV below the conduction-band bottom. That isn't among the levels above, since the state at a charge of +2 misses being stable by 0.07 eV where it comes nearest. In that state, with one unpaired electron and 87% of the atoms' spin on three N, it has 2 N at 1.26 Å, where Zn had 2 N at 1.82 Å, and lies 0.5 Å off the site, and one N atom has moved 1.0 Å towards the defect's site.", "No run was made at a negative charge, since the search stops where PBEsol shows no level of the defect's own for more electrons, so such a state isn't ruled out. No search was made for a distortion that traps its electron on the host's atoms, and one so light is taken to stay free.", "No charge more negative than +1 was calculated. The defect may rearrange again to take more carriers, so which of those are stable isn't known.", "These numbers aren't settled, and are only for information. With the Fermi level at the valence-band top, the formation energy came out at 2.56 eV at a charge of 0. Counted from the valence-band top, the runs put the level (+1/0) at 1.65 eV.", "N₂ is taken as no richer than at 1000 K and 1 bar, and all else is at 0 K. With the Fermi level less than 0.06 eV above the valence-band top its energy is below zero, so it would form until it had pushed the Fermi level back."]}, "run_times": {"this_property": ["Our DFT code, r²SCAN single point, 5 runs: from 5 s (5 atoms, 100 k-points) to 57 s (60 atoms, 1 k-point) on 4 vCPUs, summing to 2.8 min.", "Our DFT code, HSE06 single point with band energies (5 atoms, 147 k-points, bands at 3 k-points): 39 s on 16 vCPUs (AMD EPYC).", "Our DFT code, r²SCAN single point with band energies (5 atoms, 243 k-points, bands at 4 k-points): 7 s on 4 vCPUs (AMD EPYC).", "Our DFT code, r²SCAN DFPT Γ-point phonons, permittivity and Born charges with their ground state (5 atoms, 243 k-points, further k-points of its own for the field's response): 18 s on 16 vCPUs (AMD EPYC).", "pydefect, finite-size charge corrections, 14 runs: 2 to 3 s each on 4 vCPUs, summing to 31 s.", "Its runs, timed or not, include those on the perfect crystal, and any on an element, but not those behind its hull of competing phases."]}}